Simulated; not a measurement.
{"formula": "CsYbI3", "space_group": "Pnma", "property": "Bader charges", "method": {"name": "r²SCAN+rVV10, with Bader's analysis of the density", "program": "our DFT code", "known_error": "In our tests on over 100 crystals, our DFT code's and VASP's mean charges of an element differed by 0.01 e in the median, and by about 0.3 e at most, in perchlorates, where our DFT code's match a calculation with all the electrons."}, "notes": ["A Bader charge is not an oxidation state: in a salt it's usually smaller, and in an alloy it also counts how the atoms share the space.", "Our own script averages the atoms' charges, and gives any maximum of the density on a bond between two like atoms of a non-metal or metalloid to those atoms.", "The values leave out spin–orbit coupling.", "The remaining notes are on the crystal's structure and ground state.", "r²SCAN binds trivalent Yb too weakly, by about 0.6 eV for each Yb atom beyond its usual error, and divalent YbCl₂ by 0.4, in our tests against measurement.", "r²SCAN puts ytterbium's filled 4f states too high, so the real gap may be much wider than r²SCAN's.", "With spin–orbit coupling a gap in r²SCAN+rVV10 is usually too narrow, so it needn't be nearer the real one than the gap without."], "caution": "The crystal's structure or ground state is in some doubt; see the notes after the results.", "structure": {"cell": {"a": 8.636, "b": 12.192, "c": 8.382}, "sites": [["Cs", "4c", 0.0601, 0.25, 0.4805], ["Yb", "4a", 0, 0, 0], ["I", "4c", 0.5016, 0.25, 0.5598], ["I", "8d", 0.2021, 0.5296, 0.6998]], "relaxed_in": "r²SCAN+rVV10", "starting_structure": "a calculated one from the Materials Project"}, "values": {"mean_charges_e": {"Cs": 0.83, "Yb": 1.48, "I": -0.77}, "mean_basin_volumes_Å3": {"Cs": 41.1, "Yb": 17.9, "I": 53.5}}, "ground_state": {"method": "r²SCAN+rVV10", "program": "our DFT code", "energy_above_hull_meV_per_atom": 18, "magnetic_order": "none"}, "notes_on_the_results": {"notes": ["The remaining notes are on the crystal's structure and ground state.", "The crystal lies 18 meV per atom above another structure of this formula, one from our own calculations in space group Pnma too but with its atoms arranged differently.", "The ground state's band edges weren't searched for again with spin–orbit coupling, so its gap with that may be too wide."]}, "run_times": {"this_property": ["Our DFT code, r²SCAN+rVV10 single point with Bader charges (20 atoms, 54 k-points): 31 s on 16 vCPUs (AMD EPYC)."]}}